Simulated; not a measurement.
{"formula": "BaZrO3", "space_group": "R-3c", "property": "relaxed structure and formation energy", "method": {"name": "r²SCAN", "program": "dft", "known_error": "On oxides and halides in our tests, it missed measured formation enthalpies by 0.07 eV per atom and volumes by 1% on average. Its competing phases and elements may have used one too. Put on one zero, their energies agreed within 0.13 meV per atom in nine of ten, but about one magnetic run in fifty ended in another state."}, "notes": ["A learned potential took the relaxation's first steps, and DFT finished it. No distortion of lower symmetry was looked for, except any that an order of spins or orbitals brings, so the crystal may be unstable against one.", "The hull is built from a list of measured and predicted phases of these elements, in the same method. Most of those were relaxed by a learned potential and then loosely by DFT, which in a few left the potential's cell as it was.", "In our tests the cohesive energies of 22 transition metals missed by 0.4 eV per atom on average, and a compound carries its elements' errors in proportion.", "The formation energy is relative to bcc Ba, ω-Zr (lower in r²SCAN than its usual form) and O₂ molecules.", "The gap in r²SCAN is typically 20 to 30% too narrow, by our tests."], "caution": "Some of these results are doubtful; see the notes after them.", "structure": {"cell": {"a": 5.947, "c": 14.564}, "sites": [["Ba", "6a", 0, 0, 0.25], ["Zr", "6b", 0, 0, 0], ["O", "18e", 0.4921, 0, 0.25]], "relaxed_in": "r²SCAN", "before_relaxation": {"source": "a calculated one from the Open Quantum Materials Database", "space_group": "R-3c", "cell": {"a": 5.973, "c": 14.596}, "sites": [["Ba", "6a", 0, 0, 0.25], ["Zr", "6b", 0, 0, 0], ["O", "18e", 0.4723, 0, 0.25]]}}, "values": {"formation_energy_eV_per_atom": -3.596, "energy_above_hull_meV_per_atom": 0, "cohesive_energy_eV_per_atom": 6.85, "band_gap_eV": 3.74, "density_g_per_cm3": 6.18, "volume_Å3_per_atom": 14.87, "magnetic_order": "none", "dimensions_of_bonding": 3, "is_polar": false, "nearest_neighbours_Å": {"Zr–O": 2.1, "Ba–O": 2.93}, "neighbours": {"Ba": "12 O (3 at 2.93, 6 at 2.97 and 3 at 3.02 Å) [BaO₁₂ cuboctahedron]", "Zr": "6 O at 2.10 Å [ZrO₆ octahedron]", "O": "2 Zr at 2.10 Å (177° apart) and 4 Ba (1 at 2.93, 2 at 2.97 and 1 at 3.02 Å)"}, "shortest_distances_of_other_pairs_Å": {"Ba–Zr": 3.64}, "lowest_mixture_of_other_formulas": [{"formula": "Ba4Zr3O10", "space_group": "I4/mmm", "share_of_atoms": 0.85, "formation_energy_eV_per_atom": -3.509, "structure_is_from": "Alexandria"}, {"formula": "ZrO2", "space_group": "P2_1/c", "share_of_atoms": 0.15, "formation_energy_eV_per_atom": -3.742, "structure_is_from": "the Materials Project"}], "energy_above_that_mixture_meV_per_atom": -52}, "measured": ["Measured at an unlisted temperature, in space group Pm-3m: a = 4.191 Å (Levin et al., Journal of Solid State Chemistry 175, 170, 2003; COD 1532743). The relaxed volume is 1.0% larger. The relaxed crystal is less symmetric than the measured one: its atoms are displaced by up to 0.05 Å. The measured crystal has half as many atoms in its primitive cell.", "The measured enthalpy of formation is −3.689 eV per atom, at room temperature, taken here to be of the form with space group Pm-3m (quoted by Friedrich et al., arXiv:1811.08952, 2018).", "The measured optical gap is 4.76 eV, assuming an indirect gap, at an unstated temperature, from a Tauc plot of transmission, on a single crystal, taken here to be of the form with space group Pm-3m (Xin et al., CrystEngComm, 2019).", "The measured isotropic shear modulus is 97.2 GPa, at 298 K, on a 96% dense polycrystal (Goretta et al., Physica C: Superconductivity, 1998).", "The measured isotropic Young's modulus is 240.5 GPa, at 298 K, on a 96% dense polycrystal (Goretta et al., Physica C: Superconductivity, 1998).", "The measured isotropic Poisson's ratio is 0.237, at 298 K, on a 96% dense polycrystal (Goretta et al., Physica C: Superconductivity, 1998).", "The measured Debye temperature is 544 K, by ultrasonic pulse echo (quoted by Knight, Journal of Materials Science, 2020).", "The measured melting point is 2923 K (assessed by Kracek, U.S. Geological Survey Bulletin 1144-D, 1963).", "The measured heat capacity is 21.4 J/(K·mol of atoms), at 298 K, by adiabatic calorimetry (Ahrens and Maier, Thermochimica Acta, 2006).", "The measured standard entropy is 25.1 J/(K·mol of atoms), at 298 K, by adiabatic calorimetry (Ahrens and Maier, Thermochimica Acta, 2006).", "The measured mean linear thermal expansion is 7.13 × 10⁻⁶/K, from 295 to 1,150 K, by x-ray diffraction, on a powder (Jacob and Waseda, Metallurgical and Materials Transactions B, 1995).", "The measured thermal conductivity of the lattice is 7.5 W/(m K), at 300 K, by the flash method, on a single crystal (Tachibana et al., Applied Physics Express, 2024).", "The measured highest infrared-active phonon that isn't an LO mode is 516 cm⁻¹, at room temperature, by infrared reflectivity, on a single crystal (Gim et al., arXiv:2206.14042, 2022).", "The measured static permittivity is 36, by dielectric measurements, on a polycrystal (Levin et al., Journal of Solid State Chemistry, 2003).", "The measured isotropic chemical shift of its O atoms is 376 ppm, relative to liquid water (quoted by de Wijs et al., arXiv:1609.03770, 2016).", "A measured enthalpy of formation is usually for about 298 K, and from the elements in their standard states. It includes zero-point motion and the heat that the compound and its elements take up from 0 K, which a calculated formation energy leaves out.", "Measured on BaZrO3 (Pm-3m): band gap 4.97 eV (powder, 295 K, diffuse reflectance).", "Measured on BaZrO3 (Pm-3m): band gap 4.93 eV (powder, diffuse reflectance).", "Measured on BaZrO3 (cubic perovskite, Pm-3m): band gap 5.3 eV.", "Measured on BaZrO3 (perovskite type, Pm-3m): density 6.232 g/cm³ (X-ray cell volume).", "Measured on BaZrO3 (cubic, Pm-3m): density 6.26 g/cm³ (theoretical density).", "Measured on BaZrO3 (Pm-3m): formation enthalpy -423.2 kcal/mol (298 K).", "Measured on BaZrO3 (Pm-3m): formation enthalpy -1779.5 kJ/mol (298 K).", "Measured on BaZrO3 (Pm-3m): formation enthalpy -1779.5 kJ/mol, or -3.6886 eV/atom (298 K).", "Measured on BaZrO3 (Pm-3m): volume 14.73 Å³/atom (diffraction)."], "notes_on_the_results": {"notes": ["The crystal's structure is within 0.1 Å of space group Pm-3m.", "Through its 12 O, Ba shares faces with 6 Ba and 8 Zr, and corners with 12 Ba. Through its 6 O, Zr shares faces with 8 Ba, and corners with 6 Zr (Zr–O–Zr 177°).", "Without a learned potential's first steps, DFT ends in a similar structure, which isn't clearly lower.", "Another structure of this formula, one from the Materials Project in space group I4/mcm, is level with the crystal, and has nearly the same volume.", "No moments survive from a start with parallel spins.", "Whether the band gap is direct is left open, since the calculated cell is nearly 2 copies of a smaller one, whose bands it folds together."]}, "run_times": {"relaxation_and_ground_state": ["The learned potential PET-MAD, first guess at the structure, which DFT may not use (10 atoms): 13 s on 4 vCPUs (Intel Xeon).", "r²SCAN single point, 2 runs (10 atoms, 4×4×4 k-mesh, spin-polarised): 6 to 7 s each on 4 vCPUs (AMD EPYC).", "r²SCAN relaxation, 3 runs (10 atoms): from 8 s (50 k-points, 4 steps) to 15 s (4×4×4 k-mesh, 10 steps) on 4 vCPUs (AMD EPYC), summing to 36 s.", "r²SCAN relaxation, 2 runs (10 atoms, 7×7×7 k-mesh, 2 steps): 6 s each on 16 vCPUs (AMD EPYC).", "r²SCAN single point with band energies, 2 runs (10 atoms, 4×4×4 k-mesh): 5 s (bands at 3 k-points) and 10 s (bands at 60 k-points) on 4 vCPUs (AMD EPYC).", "Together these used 8.3 vCPU-minutes."]}}